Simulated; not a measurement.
{"formula": "Sr2AlWO6", "space_group": "I4/mmm", "property": "a calculation that gave no result", "of": {"calculation": "the spins' linear response", "settings": {"transition": "Néel", "functional": "r2SCAN"}}, "method": {"name": "the spins' linear response, for the crystal as relaxed in r²SCAN+U (U = 3 eV on W)", "program": "dft"}, "notes": ["The remaining notes are on the crystal's structure and ground state.", "The gap in r²SCAN+U may be too narrow, but a U on Mo or W can also open a gap in a crystal that is really a metal.", "The magnetic orders were compared without spin–orbit coupling, which is strong on W, and can change which is lowest.", "r²SCAN+U can choose the wrong magnetic order, or give one to a crystal that really has none.", "A U can give moments to a compound with one d electron that really has none, as it does the metal SrVO₃, and VO₂, whose ions really pair."], "caution": "The crystal's structure or ground state is in some doubt; see the notes after the results.", "structure": {"cell": {"a": 5.54, "c": 7.626}, "sites": [["Sr", "4d", 0, 0.5, 0.25], ["Al", "2a", 0, 0, 0], ["W", "2b", 0, 0, 0.5], ["O", "4e", 0, 0, 0.2503], ["O", "8h", 0.2437, 0.2437, 0]], "relaxed_in": "r²SCAN+U (U = 3 eV on W)", "starting_structure": "a calculated one, made by putting other elements into a structure from the Materials Project or the Crystallography Open Database and relaxing it with the learned potential PET-OMat"}, "ground_state": {"method": "r²SCAN+U", "program": "dft", "energy_above_hull_meV_per_atom": 15, "magnetic_order": "antiferromagnetic"}, "notes_on_the_results": {"notes": ["The calculation in r²SCAN gave no ordering temperature. The response leaves out the U with which the crystal was relaxed. In this calculation its electrons settled in a metallic state, which is probably not their lowest, so there are no values.", "The remaining notes are on the crystal's structure and ground state.", "The crystal's relaxation began in space group C2/m with 10 atoms in the primitive cell, and ended within 0.03 Å of the higher symmetry of space group I4/mmm.", "The lowest calculated mixture of competing phases rests on the fitted energy of W, with which that metal's compounds are usually off by 0.1 eV for each of its atoms, and seldom by over 0.3. Alloys and other metal-rich compounds of W are left out in r²SCAN+U, and one of them might lower the mixture."]}, "run_times": {"this_calculation": ["r²SCAN single point (20 atoms, 64 k-points, spin-polarised, light settings): 23 s on 16 vCPUs (AMD EPYC)."]}}